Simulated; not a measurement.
{"formula": "Y4Hf3O12", "space_group": "P-1", "property": "point defect", "of": {"defect": "Y vacancy", "site": ["Y", "2i", 0.1139, 0.1332, 0.4016]}, "method": {"name": "HSE06 supercell at one k-point, with the atoms held where r²SCAN left them after a search in PBEsol, and corrected for its size", "program": "VASP 6.6.1, with our DFT code for the band gap and the permittivities, and pydefect 0.10.1 for the correction", "known_error": "This sort of defect wasn't checked systematically, but donors' levels deeper than 0.1 eV were 0.3 eV from measured ones on average, and anion vacancies' 0.5 eV; it binds localised holes less deeply than our study in r²SCAN, by up to 2 eV in the widest gaps."}, "notes": ["VASP then ran HSE06 on six of the defect's structures and on the perfect cell, with the atoms held. Those are the states that were stable in r²SCAN or might become so, and the hybrid hasn't tested any other charge. The valence-band top is the perfect cell's highest level, moved by r²SCAN's step from its k-point to the true top, and the gap of 6.1 eV is HSE06's by our DFT code. These values leave out spin–orbit coupling, which hardly changes the ground state's gap.", "Each charge's spin was chosen at a k-point that splits degenerate levels, and in PBEsol unless another came close there, so a higher one may be the true one. Only the nearest neighbours are listed, so longer bonds may be left out.", "The remaining notes are on the crystal's structure and ground state.", "The gap in r²SCAN is typically 20 to 30% too narrow, by our tests."], "caution": "Some of these results are doubtful; see the notes after them.", "structure": {"cell": {"a": 6.336, "b": 6.432, "c": 12.714, "alpha": 99.26, "beta": 99.21, "gamma": 99.31}, "sites": [["Y", "2i", 0.1139, 0.1332, 0.4016], ["Y", "2i", 0.1909, 0.3888, 0.6822], ["Y", "2i", 0.2045, 0.3902, 0.1815], ["Y", "2i", 0.358, 0.6951, 0.9483], ["Hf", "2i", 0.1073, 0.1426, 0.9055], ["Hf", "2i", 0.3525, 0.6708, 0.4476], ["Hf", "2i", 0.4911, 0.9929, 0.7467], ["O", "2i", 0.0647, 0.8337, 0.9622], ["O", "2i", 0.0698, 0.4129, 0.8426], ["O", "2i", 0.0916, 0.8182, 0.4615], ["O", "2i", 0.0952, 0.4338, 0.343], ["O", "2i", 0.1796, 0.0545, 0.7165], ["O", "2i", 0.1851, 0.0328, 0.2039], ["O", "2i", 0.3132, 0.402, 0.028], ["O", "2i", 0.3287, 0.423, 0.534], ["O", "2i", 0.4223, 0.076, 0.9046], ["O", "2i", 0.4263, 0.7005, 0.2944], ["O", "2i", 0.4273, 0.6835, 0.7783], ["O", "2i", 0.476, 0.1161, 0.4106]], "relaxed_in": "r²SCAN", "starting_structure": "a guess, made by putting other elements into another crystal's structure, and relaxing or resizing it with learned potentials"}, "values": {"host_band_gap_eV": 6.12, "stable_charges": null, "transition_levels": [{"charges": "+1/0", "above_valence_band_eV": 1.11, "below_conduction_band_eV": 5.0}, {"charges": "0/-3", "above_valence_band_eV": null, "below_conduction_band_eV": null}]}, "ground_state": {"method": "r²SCAN", "program": "our DFT code", "energy_above_hull_meV_per_atom": 10, "magnetic_order": "none"}, "notes_on_the_results": {"notes": ["Charges from +3 to −3 were calculated, in a supercell of 114 atoms whose images lie 9.7 Å apart. There, at one mean-value k-point, away from Γ, VASP relaxed 73 defect structures with PBEsol, and then, with r²SCAN, the best at each charge that the defect held. A relaxation stops, often at its first step in the second functional, once it is predicted to gain under 4 meV more in the first or 8 meV in the second, and that gain is counted. One that runs out of steps may have up to 50 meV left. The size correction (after Kumagai and Oba) uses a static permittivity of 17 to 21 by axis. Of three sites it is on the one that is lowest at a charge of −3, by 0.17 and 0.27 eV in PBEsol. Its other charges were started only there, and on another site its levels may differ. Of the four sites that Y has, only three were calculated.", "The study in r²SCAN has these doubts. The closed shell at a charge of −1 came out unstable beside a stable open one, from whose structure it wasn't started. So a lower form or spin of it may have been missed, and its energy and levels aren't settled. By this method a hole also traps itself in the perfect crystal, by 0.72 eV, so no more than the rest of its depth binds it to the defect. The hybrid ran only on its structures, so a level beside a charge of −1 isn't settled here either.", "As the Fermi level rises through the gap, the defect's charge seems to go from +1 to 0, then −3. (+1/0) lies 1.11 eV above the valence-band top and 5.00 eV below the conduction-band bottom. (0/−3) isn't settled, and came out 1.87 eV above the valence-band top and 4.24 eV below the conduction-band bottom. It takes more than one electron at once (negative U), and there the charge −1 lies 0.28 eV higher and −2 lies 0.29 eV higher.", "Counting from the valence-band top, the study from r²SCAN's energies, in the same gap, has (+1/0) at 1.19 eV; (0/−2) at 1.73 eV; (−2/−3) at 1.87 eV. That study's energy at a charge of −2 isn't plain r²SCAN's, whose self-interaction tends to spread a carrier. The trapped hole's energy is taken from its orbital, as calculated in the same structure without that carrier. Not all of that study's levels are settled.", "At a charge of −3, its 7 nearest O (at first 2.20 to 2.62 Å away) move by 0.1 to 0.3 Å outwards. At a charge of 0, with one unpaired electron and 92% of the atoms' spin on two O, one O atom nearby moves 1.0 Å, and then has 1 O at 1.35 Å, while one other O atom moves 1.0 Å. At a charge of +1, with two unpaired electrons and 92% of the atoms' spin on two O, one O atom nearby moves 1.2 Å towards the site, and then has 1 O at 1.24 Å, while one other O atom moves 1.0 Å towards the site.", "At a charge of +1, HSE06 leaves a force of 2.1 eV/Å, net of any in the perfect cell, on an atom, so that state might gain up to some tenths of an eV by relaxing. With self-interaction taken out, the study in r²SCAN traps a hole 1.87 eV from the valence-band top, at a charge of −2. Methods can differ by half an eV or more on such a carrier, even on one structure.", "At a charge of +2 and −1 at least one starting structure didn't settle, or rearranged the whole cell, and is left out. At a charge of −1 or above, the vacancy's holes can bond the anions around it in many ways. So further starting structures brought those anions together, or moved one towards the empty site. The most promising new structures, if any, were also relaxed in r²SCAN, and count where it finds them clearly lower. A still lower one isn't ruled out.", "HSE06 often makes so wide a gap too narrow, by a few tenths of an eV or, in the widest, by over 2 eV, so levels may lie further from one edge or both than is given, and one just inside the true gap may be missed.", "The remaining notes are on the crystal's structure and ground state.", "The crystal lies 10 meV per atom above another structure of this formula, one from our own calculations in space group P-1 too but with its atoms arranged differently."]}, "run_times": {"this_property": ["Our DFT code, r²SCAN single point (38 atoms, 24 k-points): 10 s on 16 vCPUs (AMD EPYC).", "Our DFT code, HSE06 single point with band energies (38 atoms, 12 k-points, bands at 6 k-points): 7.8 min on 16 vCPUs (AMD EPYC).", "Our DFT code, r²SCAN single point with band energies (38 atoms, 50 k-points, bands at 4 k-points): 20 s on 16 vCPUs (Intel Xeon).", "Our DFT code, r²SCAN DFPT Γ-point phonons, permittivity and Born charges with their ground state (38 atoms, 24 k-points, further k-points of its own for the field's response): 3.6 min on 16 vCPUs (AMD EPYC).", "pydefect, finite-size charge corrections, 95 runs: 2 to 11 s each on 4 vCPUs, summing to 4.3 min.", "Its runs, timed or not, include those on the perfect crystal, and the semilocal search for the defect's structures."]}}